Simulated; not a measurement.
{"formula": "Li2MgSi", "space_group": "P-43m", "property": "point defect", "of": {"defect": "interstitial Li"}, "method": {"name": "r²SCAN supercell at one k-point, searched from several starting structures in PBEsol, corrected for its size, and set against HSE06's band edges", "program": "VASP 6.6.1, with our DFT code for the band edges and the permittivity, and pydefect 0.10.1 for the correction"}, "notes": ["Aligned by the mean electrostatic potential, HSE06's valence-band top lies 0.18 eV below r²SCAN's, and its conduction-band bottom 0.04 eV below r²SCAN's, whose gap is 0.36 eV with the supercell's settings. Unless it is said below, a deep level stays put while those edges move, so its depth changes by that edge's shift.", "Only its likeliest places were calculated, so a lower one may have been missed. Only the nearest neighbours are listed, so longer bonds may be left out.", "The remaining notes are on the crystal's structure and ground state.", "A real form can lie above another if it is made at high pressure or temperature. DFT can also misrank two forms, as r²SCAN puts rutile above anatase, and hcp Co above bcc."], "caution": "Some of these results are doubtful; see the notes after them.", "values": {"host_band_gap_eV": 0.49, "stable_charges": [1, 0], "transition_levels": [{"charges": "+1/0", "above_valence_band_eV": 0.48, "below_conduction_band_eV": 0.02, "kind": "shallow donor"}], "formation_energy_with_fermi_level_at_valence_band_top_eV": {"+1": 1.58, "0": 2.06}, "formation_energy_with_fermi_level_in_mid_gap_eV": 1.83, "growth_for_these_energies": {"favours_the_defect": "most", "chemical_potentials_from_elements_at_0_K_eV": {"Li": -0.14}, "in_equilibrium_with": ["elemental Mg", "solid Li₁₄MgSi₄ from the Materials Project"]}, "opposite_growth": {"chemical_potentials_from_elements_at_0_K_eV": {"Li": -0.38}, "in_equilibrium_with": ["solid Li₁₂Si₇ from the Materials Project", "solid Mg₂Si from the Materials Project"], "adds_to_formation_energy_eV": 0.24}}, "structure": {"cell": {"a": 6.348}, "sites": [["Li", "1a", 0, 0, 0], ["Li", "3d", 0.5, 0, 0], ["Li", "4e", 0.227, 0.227, 0.227], ["Mg", "1b", 0.5, 0.5, 0.5], ["Mg", "3c", 0, 0.5, 0.5], ["Si", "4e", 0.7526, 0.7526, 0.7526]], "relaxed_in": "r²SCAN", "starting_structure": "a calculated one from the Materials Project"}, "ground_state": {"method": "r²SCAN", "program": "our DFT code", "energy_above_hull_meV_per_atom": 7, "magnetic_order": "none"}, "notes_on_the_results": {"notes": ["Charges from +1 to −1 were calculated, in a supercell of 64 atoms whose images lie 11.0 Å apart. There, at one mean-value k-point, away from Γ, VASP relaxed seven defect structures with PBEsol, and then, with r²SCAN, the best at each charge that the defect held. A relaxation stops, often at its first step in the second functional, once it is predicted to gain under 4 meV more in the first or 8 meV in the second, and that gain is counted. One that runs out of steps may have up to 50 meV left. The size correction (after Kumagai and Oba) uses a static permittivity of 25, from our DFT code's perturbation theory with r²SCAN. That functional gives this crystal a direct gap of only 0.46 eV, so the permittivity is a rough one, from a coarse k-mesh that avoids the points of high symmetry.", "The level (+1/0) is shallow: no deeper state of its electron was found by a search that began in PBEsol, and a hydrogen-like model with a calculated band mass of 0.82 free-electron masses binds it by roughly 0.018 eV.", "At a charge of +1, it has 2 Li at 2.11 Å, 1 Mg at 2.49 Å and 1 Si at 2.54 Å, and one Li atom has moved 1.2 Å away from it.", "From its element at 0 K, whatever else that would form, it costs 0.13 eV less.", "The remaining notes are on the crystal's structure and ground state.", "The crystal lies 7 meV per atom above another structure of this formula, one from our own calculations in space group P6_3mc.", "In r²SCAN, a gap as narrow as this crystal's is often half the real one, or less."], "on_the_method": {"known_error": "This sort of defect wasn't checked systematically, but donors' levels deeper than 0.1 eV were 0.4 eV from measured ones on average, and anion vacancies' 0.6 eV; formation energies were 0.5 eV off for Schottky and Frenkel pairs, nearly all in halides, and a like calculation of neutral oxygen vacancies was 0.8 eV off."}}, "run_times": {"this_property": ["Our DFT code, r²SCAN single point (16 atoms, 54 k-points): 8 s on 4 vCPUs (AMD EPYC).", "Our DFT code, HSE06 single point with band energies (16 atoms, 54 k-points, bands at 2 k-points): 37 s on 16 vCPUs (AMD EPYC).", "Our DFT code, r²SCAN single point with band energies (16 atoms, 5×5×5 k-mesh, bands at 4 k-points): 8 s on 4 vCPUs (AMD EPYC).", "Our DFT code, r²SCAN DFPT permittivity and Born charges with their ground state (16 atoms, 32 k-points): 2.0 min on 4 vCPUs (AMD EPYC).", "Our DFT code, r²SCAN DFPT Γ-point phonons with their ground state (16 atoms, 32 k-points): 2.8 min on 16 vCPUs (AMD EPYC).", "pydefect, finite-size charge corrections, 6 runs: 2 to 3 s each on 4 vCPUs (AMD EPYC), summing to 15 s.", "Its runs, timed or not, include those on the perfect crystal, and any on an element, but not those behind its hull of competing phases."]}}